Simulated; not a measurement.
{"formula": "TaNb2VTe8", "space_group": "R3m", "property": "Bader charges", "method": {"name": "r²SCAN+rVV10, with Bader's analysis of the density", "program": "our DFT code", "known_error": "In our tests on over 100 crystals, our DFT code's and VASP's mean charges of an element differed by 0.01 e in the median, and by about 0.3 e at most, in perchlorates, where our DFT code's match a calculation with all the electrons."}, "notes": ["Sites are numbered by element in the order of the structure's list, and are given only where an element's atoms differ by 0.05 e or more.", "A Bader charge is not an oxidation state: in a salt it's usually smaller, and in an alloy it also counts how the atoms share the space.", "Our own script averages the atoms' charges, and gives any maximum of the density on a bond between two like atoms of a non-metal or metalloid to those atoms.", "Electrons between the atoms, as in an electride, count as an atom's unless the density has a maximum there.", "The values leave out spin–orbit coupling.", "The remaining notes are on the crystal's structure and ground state.", "r²SCAN+rVV10 can give a metal moments that are too large, or that the real one lacks, and can choose the wrong order."], "caution": "The crystal's structure or ground state is in some doubt; see the notes after the results.", "structure": {"cell": {"a": 3.686, "c": 83.108}, "sites": [["Ta", "3a", 0, 0, 0], ["Nb", "3a", 0, 0, 0.249], ["Nb", "3a", 0, 0, 0.7511], ["V", "3a", 0, 0, 0.5002], ["Te", "3a", 0, 0, 0.0624], ["Te", "3a", 0, 0, 0.1064], ["Te", "3a", 0, 0, 0.3115], ["Te", "3a", 0, 0, 0.3552], ["Te", "3a", 0, 0, 0.5605], ["Te", "3a", 0, 0, 0.6045], ["Te", "3a", 0, 0, 0.8131], ["Te", "3a", 0, 0, 0.8541]], "relaxed_in": "r²SCAN+rVV10", "starting_structure": "a calculated one, made by putting other elements into a structure from the Materials Project or the Crystallography Open Database and relaxing it with the learned potential PET-OMat"}, "values": {"mean_charges_e": {"Ta": 1.29, "Nb": 1.21, "V": 1.13, "Te": -0.6}, "charges_of_unlike_sites_e": {"Te1": -0.61, "Te2": -0.61, "Te3": -0.64, "Te4": -0.64, "Te5": -0.6, "Te6": -0.61, "Te7": -0.56, "Te8": -0.56}, "mean_basin_volumes_Å3": {"Ta": 16.1, "Nb": 15.9, "V": 11.8, "Te": 33.3}}, "ground_state": {"method": "r²SCAN+rVV10", "program": "our DFT code", "energy_above_hull_meV_per_atom": 45, "magnetic_order": "ferromagnetic", "kind_of_order_is_decided_in_this_method": false}, "notes_on_the_results": {"notes": ["The remaining notes are on the crystal's structure and ground state.", "The magnetic order is undecided, since the lowest states are too close to rank with confidence."]}, "run_times": {"this_property": ["Our DFT code, r²SCAN+rVV10 single point with Bader charges (12 atoms, 392 k-points, spin-polarised): 2.4 min on 16 vCPUs (AMD EPYC)."]}}